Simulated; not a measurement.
{"formula": "SrAuAs", "space_group": "P6_3/mmc", "property": "Bader charges", "method": {"name": "r²SCAN, with Bader's analysis of the density", "program": "our DFT code", "known_error": "In our tests on over 100 crystals, our DFT code's and VASP's mean charges of an element differed by 0.01 e in the median, and by about 0.3 e at most, in perchlorates, where our DFT code's match a calculation with all the electrons."}, "notes": ["A Bader charge is not an oxidation state: in a salt it's usually smaller, and in an alloy it also counts how the atoms share the space.", "Our own script averages the atoms' charges, and gives any maximum of the density on a bond between two like atoms of a non-metal or metalloid to those atoms.", "Electrons between the atoms, as in an electride, count as an atom's unless the density has a maximum there.", "The values leave out spin–orbit coupling."], "structure": {"cell": {"a": 4.487, "c": 8.526}, "sites": [["Sr", "2a", 0, 0, 0], ["Au", "2c", "1/3", "2/3", 0.25], ["As", "2d", "1/3", "2/3", 0.75]], "relaxed_in": "r²SCAN", "starting_structure": "a calculated one from the Materials Project"}, "values": {"mean_charges_e": {"Sr": 1.48, "Au": -0.71, "As": -0.77}, "mean_basin_volumes_Å3": {"Sr": 18.9, "Au": 27.9, "As": 27.6}}, "ground_state": {"method": "r²SCAN", "program": "our DFT code", "energy_above_hull_meV_per_atom": 0, "magnetic_order": "none"}, "run_times": {"this_property": ["Our DFT code, r²SCAN single point with Bader charges (6 atoms, 726 k-points): 12 s on 4 vCPUs (AMD EPYC)."]}}